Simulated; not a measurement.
{"formula": "K3Sb7O9S3", "space_group": "P6_3", "property": "orbital make-up of the electronic states", "method": {"name": "r²SCAN, with Löwdin's projections of the states", "program": "our DFT code", "known_error": "In our tests on 61 crystals, our DFT code and VASP agreed within 0.05 eV on a centre and 1 point on a share nine times in ten, but another choice of orbitals often changes a share by 10 to 60% of itself, and typically moves a centre by 0.1 eV, or by 0.3 for an early metal's d and 0.7 for a metal's p."}, "notes": ["Our DFT code projects the states on free atoms' orbitals, made orthogonal by Löwdin's method, and our own script averages over energy, so counts and shares are approximate.", "A shell's centre is the mean energy of the middle 80% of its filled states, over all its element's atoms, and its marks are the means around their 10% and 90% points. Its count includes its share of the bonds, so a formally empty shell has one too.", "What a shell has below the lowest energy that is counted, as in the 2s bands of N, O and F, is left out, so its count can be short.", "Energies are from the valence-band top, and states are counted down to −12 eV, or −17 for K 3p and Sb 5s. A shell may have gaps between its marks, so its centre is a mean and needn't be a level. Weight in a distant band can pull a mark far out, and the centre too.", "The shares of the highest filled and the lowest empty state are means over any states that are degenerate with them. Those within 0.3 eV can differ, since a flatter band nearby can outweigh that state.", "The rest of the states lies in shells that aren't named, such as most elements' outer s, or in no orbital, as between the atoms. Most metals' empty p shells aren't projected on, so their neighbours' counts and shares take in part of that weight.", "These states are calculated without spin–orbit coupling, which would split Sb 5p.", "The remaining notes are on the crystal's structure and ground state.", "The gap in r²SCAN is typically 20 to 30% too narrow, by our tests."], "values": {"filled_shells": {"K 3p": {"electrons_per_atom": 6.0, "centre_eV": -13.38, "lower_mark_eV": -13.6, "upper_mark_eV": -13.3}, "Sb 5s": {"electrons_per_atom": 1.5, "centre_eV": -7.29, "lower_mark_eV": -11.0, "upper_mark_eV": -1.5}, "Sb 5p": {"electrons_per_atom": 1.8, "centre_eV": -4.3, "lower_mark_eV": -7.4, "upper_mark_eV": -1.7}, "O 2p": {"electrons_per_atom": 5.0, "centre_eV": -4.06, "lower_mark_eV": -7.5, "upper_mark_eV": -2.3}, "S 3p": {"electrons_per_atom": 4.8, "centre_eV": -1.7, "lower_mark_eV": -4.5, "upper_mark_eV": -0.5}}, "shares_within_0.3_eV_of_the_valence_band_top_percent": {"S 3p": 55, "Sb 5p": 17, "Sb 5s": 16, "O 2p": 9, "the rest": 3}, "shares_within_0.3_eV_of_the_conduction_band_bottom_percent": {"Sb 5p": 59, "O 2p": 12, "S 3p": 7, "Sb 5s": 2, "the rest": 20}, "shares_of_the_highest_filled_state_percent": {"S 3p": 59, "Sb 5p": 16, "Sb 5s": 15, "O 2p": 7, "the rest": 3}, "shares_of_the_lowest_empty_state_percent": {"Sb 5p": 61, "O 2p": 14, "S 3p": 7, "Sb 5s": 2, "the rest": 17}}, "structure": {"cell": {"a": 14.455, "c": 5.636}, "sites": [["K", "6c", 0.1046, 0.2934, 0], ["Sb", "2b", "1/3", "2/3", 0.8864], ["Sb", "6c", 0.0184, 0.4012, 0.5047], ["Sb", "6c", 0.1625, 0.7182, 0.4957], ["O", "6c", 0.0604, 0.7048, 0.7516], ["O", "6c", 0.0622, 0.7113, 0.2496], ["O", "6c", 0.1249, 0.35, 0.512], ["S", "6c", 0.1659, 0.5343, 0.0634]], "relaxed_in": "r²SCAN", "starting_structure": "a calculated one from the Materials Project"}, "ground_state": {"method": "r²SCAN", "program": "our DFT code", "energy_above_hull_meV_per_atom": 3, "magnetic_order": "none"}, "notes_on_the_results": {"notes": ["The highest energy at which K 3p holds most of the states is −13.26 eV, and the next band begins 0.20 eV above that."]}, "run_times": {"this_property": ["Our DFT code, r²SCAN single point with density of states (44 atoms, 45 k-points, 250-point k-mesh for the density of states): 3.0 min on 16 vCPUs (AMD EPYC)."]}}